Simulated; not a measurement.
{"formula": "Tl5Te2Cl", "space_group": "I4/mcm", "property": "Bader charges", "method": {"name": "r²SCAN+rVV10, with Bader's analysis of the density", "program": "our DFT code", "known_error": "In our tests on over 100 crystals, our DFT code's and VASP's mean charges of an element differed by 0.01 e in the median, and by about 0.3 e at most, in perchlorates, where our DFT code's match a calculation with all the electrons."}, "notes": ["Sites are numbered by element in the order of the structure's list, and are given only where an element's atoms differ by 0.05 e or more.", "A Bader charge is not an oxidation state: in a salt it's usually smaller, and in an alloy it also counts how the atoms share the space.", "Our own script averages the atoms' charges, and gives any maximum of the density on a bond between two like atoms of a non-metal or metalloid to those atoms.", "The values leave out spin–orbit coupling.", "The remaining notes are on the crystal's structure and ground state.", "The ground state's two gaps alone don't show whether spin–orbit coupling has inverted the bands."], "caution": "The crystal's structure or ground state is in some doubt; see the notes after the results.", "structure": {"cell": {"a": 8.999, "c": 12.658}, "sites": [["Tl", "4c", 0, 0, 0], ["Tl", "16l", 0.1487, 0.6487, 0.1564], ["Te", "8h", 0.3448, 0.8448, 0], ["Cl", "4a", 0, 0, 0.25]], "relaxed_in": "r²SCAN+rVV10", "starting_structure": "a calculated one from the Materials Cloud three-dimensional crystals database, as copied in the data set Massive Atomic Diversity"}, "values": {"mean_charges_e": {"Tl": 0.44, "Te": -0.73, "Cl": -0.75}, "charges_of_unlike_sites_e": {"Tl1": 0.49, "Tl2": 0.43}, "mean_basin_volumes_Å3": {"Tl": 29.8, "Te": 37.9, "Cl": 31.5}}, "ground_state": {"method": "r²SCAN+rVV10", "program": "our DFT code", "energy_above_hull_meV_per_atom": 8, "magnetic_order": "none"}, "notes_on_the_results": {"notes": ["The remaining notes are on the crystal's structure and ground state.", "Another structure of this formula, one built by analogy with a form of Tl₅Se₂Cl, in space group P4/ncc, lies 6 meV per atom below the crystal.", "In r²SCAN+rVV10, a gap as narrow as this crystal's is often half the real one, or less."]}, "run_times": {"this_property": ["Our DFT code, r²SCAN+rVV10 single point with Bader charges (16 atoms, 75 k-points): 35 s on 4 vCPUs (AMD EPYC)."]}}